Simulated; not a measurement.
{"formula": "BaZnP2O7", "space_group": "P-1", "property": "surface energy and band edges", "of": {"face": "(0 0 1)", "termination": "BaO, with 2 O at 0.97 Å beneath it as cut"}, "method": {"name": "r²SCAN on a slab, with HSE06 for the band edges that are marked so", "program": "dft", "known_error": "In our tests on ten faces, ionisation energies were on average 0.4 eV off in HSE06 and 0.8 in r²SCAN, and up to 1.1 and 1.7 too low (MgO), and seven faces' affinities 0.3 and 0.4 eV off on average, and up to 0.9 and 1.2; the surface energy is untested."}, "notes": ["The band edges are the crystal's own, and leave out the face's states in the gap.", "The cut breaks 25.7 Ba–O (2.70 to 2.96 Å) bonds per nm², for the two new faces together.", "The slab is bare and stoichiometric. A learned potential (PET-OMat) chose its cut and starting positions, from which r²SCAN relaxed it, with its middle held. A reconstruction may have been missed.", "The remaining notes are on the crystal's structure and ground state.", "The gap in r²SCAN is typically 20 to 30% too narrow, by our tests."], "structure": {"cell": {"a": 5.311, "b": 7.357, "c": 7.595, "alpha": 102.57, "beta": 92.5, "gamma": 94.11}, "sites": [["Ba", "2i", 0.2018, 0.2765, 0.4317], ["Zn", "2i", 0.2007, 0.1119, 0.8946], ["P", "2i", 0.2972, 0.7689, 0.2855], ["P", "2i", 0.2949, 0.6887, 0.8998], ["O", "2i", 0.0677, 0.8857, 0.2974], ["O", "2i", 0.1112, 0.8447, 0.9061], ["O", "2i", 0.2153, 0.5218, 0.7534], ["O", "2i", 0.2702, 0.6275, 0.0901], ["O", "2i", 0.2951, 0.6521, 0.426], ["O", "2i", 0.4315, 0.2311, 0.1031], ["O", "2i", 0.4559, 0.1087, 0.7033]], "relaxed_in": "r²SCAN", "starting_structure": "a measured one from the Crystallography Open Database", "slab": {"atoms": 66, "thickness_A": 22.2, "surface_cell": {"a": 5.31, "b": 7.36, "gamma": 94.1}}}, "values": {"surface_energy_J_per_m2": 0.71, "ionisation_energy_eV": 6.18, "electron_affinity_eV": 0.92, "ionisation_energy_hse06_eV": 7.05, "electron_affinity_hse06_eV": 0.54, "gap_at_face_eV": 4.67, "filled_surface_states_above_valence_top_eV": 0.59, "tensile_surface_stress_averaged_over_directions_N_per_m": -0.5, "outer_atoms_move_out_from_slab_middle_A": {"O": 0.13, "Ba": -0.48}}, "ground_state": {"method": "r²SCAN", "program": "dft", "energy_above_hull_meV_per_atom": 0, "magnetic_order": "none"}, "run_times": {"this_property": ["The learned potential PET-OMat, first guess at the structure, which DFT may not use (22 atoms): 11 s on 4 vCPUs (AMD EPYC).", "The learned potential PET-OMat, screening and relaxations of candidate slabs, 4 runs: from 2.2 min (at most 128 atoms, 1 face) to 11 min (at most 128 atoms, 15 faces) on 16 vCPUs, summing to 21 min.", "r²SCAN relaxation in a fixed cell, 8 runs (cell with vacuum): from 27 s (44 atoms, 9 k-points, 7 steps) to 48 s (44 atoms, 12 k-points, 9 steps) on 16 vCPUs (AMD EPYC), summing to 5.3 min.", "r²SCAN single point, 13 runs: from 8 s (22 atoms, 48 k-points) to 32 s (66 atoms, 12 k-points, cell with vacuum) on 16 vCPUs (AMD EPYC), summing to 4.0 min.", "r²SCAN single point, 2 runs: 16 s (22 atoms, 45 k-points) and 39 s (44 atoms, 4 k-points, cell with vacuum) on 4 vCPUs (AMD EPYC).", "r²SCAN single point with band energies, 4 runs (66 atoms, cell with vacuum): from 50 s (9 k-points, bands at 20 k-points) to 62 s (12 k-points, bands at 29 k-points) on 16 vCPUs (AMD EPYC), summing to 3.8 min.", "r²SCAN single point with band energies, 2 runs (22 atoms, 24 k-points, bands at 1 k-point): 12 s each on 4 vCPUs (AMD EPYC).", "HSE06 single point with band energies (22 atoms, 24 k-points, bands at 1 k-point): 24 s on 16 vCPUs (AMD EPYC).", "HSE06 single point, 4 runs (44 atoms, cell with vacuum): from 7.1 min to 12 min (both of those: 6 k-points) on 16 vCPUs (AMD EPYC), summing to 38 min.", "Together these used 19 vCPU-hours.", "These runs were for 4 cuts of its faces together."]}}